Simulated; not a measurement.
{"formula": "La2IrGe3", "space_group": "Fmmm", "property": "orbital make-up of the electronic states", "method": {"name": "r²SCAN, with Löwdin's projections of the states", "program": "our DFT code", "known_error": "In our tests on 61 crystals, our DFT code and VASP agreed within 0.05 eV on a centre and 1 point on a share nine times in ten, but another choice of orbitals often changes a share by 10 to 60% of itself, and typically moves a centre by 0.1 eV, or by 0.3 for an early metal's d and 0.7 for a metal's p."}, "notes": ["Our DFT code projects the states on free atoms' orbitals, made orthogonal by Löwdin's method, and our own script averages over energy, so counts and shares are approximate.", "A shell's centre is the mean energy of the middle 80% of its filled states, over all its element's atoms, and its marks are the means around their 10% and 90% points. Its count includes its share of the bonds, so a formally empty shell has one too.", "Energies are from the Fermi level, and states are counted down to −12 eV, or −17 for La 5d, Ge 4s and Ge 4p. A shell may have gaps between its marks, so its centre is a mean and needn't be a level. Weight in a distant band can pull a mark far out, and the centre too.", "Densities of states are of both spins, and are converged to about 5%, except beside narrow peaks and in dips. Those at the Fermi level are averaged over about 0.1 eV, so beside a steep edge they take in its tail.", "The rest of the states lies in shells that aren't named, such as most elements' outer s, or in no orbital, as between the atoms. Most metals' empty p shells aren't projected on, so their neighbours' counts and shares take in part of that weight.", "The d shell of La is wide enough to take in part of the neighbours' states, so its weight in the filled states and at the Fermi level can be too high.", "The f shell of La is empty in the free atom, so its count is mixed in from other states, and its weight in the filled states and at the Fermi level depends much on the projection.", "These states are calculated without spin–orbit coupling, which would split Ir 5d."], "values": {"filled_shells": {"La 5d": {"electrons_per_atom": 2.0, "centre_eV": -2.49, "lower_mark_eV": -7.8, "upper_mark_eV": -0.4}, "La 4f": {"electrons_per_atom": 0.2, "centre_eV": -1.7, "lower_mark_eV": -4.9, "upper_mark_eV": -0.3}, "Ir 5d": {"electrons_per_atom": 8.1, "centre_eV": -2.52, "lower_mark_eV": -4.3, "upper_mark_eV": -1.0}, "Ge 4s": {"electrons_per_atom": 1.3, "centre_eV": -8.95, "lower_mark_eV": -10.9, "upper_mark_eV": -4.2}, "Ge 4p": {"electrons_per_atom": 2.8, "centre_eV": -3.05, "lower_mark_eV": -6.9, "upper_mark_eV": -0.7}}, "states_at_the_fermi_level_per_eV_per_atom": 0.32, "mean_states_per_eV_per_atom_in_ranges_from_the_fermi_level": {"−1.5 to 0 eV": 0.61, "−0.3 to 0 eV": 0.35, "0 to 0.3 eV": 0.39, "0 to 1.5 eV": 0.43}, "shares_at_the_fermi_level_percent": {"La 5d": 43, "Ge 4p": 30, "Ir 5d": 13, "La 4f": 5, "Ge 4s": 1, "the rest": 8}, "states_at_the_fermi_level_per_eV_per_atom_of_its_element": {"La 5d": 0.4, "La 4f": 0.044, "Ir 5d": 0.25, "Ge 4s": 0.006, "Ge 4p": 0.19}}, "structure": {"cell": {"a": 8.581, "b": 8.729, "c": 14.757}, "sites": [["La", "8f", 0.25, 0.25, 0.25], ["La", "8h", 0, 0.2442, 0], ["Ir", "8i", 0, 0, 0.1648], ["Ge", "8i", 0, 0, 0.3301], ["Ge", "16n", 0.2487, 0, 0.0849]], "relaxed_in": "r²SCAN", "starting_structure": "a calculated one from the Alexandria database"}, "ground_state": {"method": "r²SCAN", "program": "our DFT code", "energy_above_hull_meV_per_atom": 0, "magnetic_order": "none"}, "notes_on_the_results": {"notes": ["Within 1.5 eV of the Fermi level the density of states, per eV and atom and averaged over about 0.1 eV, is highest (0.84) at −1.20 eV. Within 1.5 eV of the Fermi level it is lowest (0.28) at −0.05 eV."]}, "run_times": {"this_property": ["Our DFT code, r²SCAN single point with density of states (12 atoms, 7×7×7 k-mesh, 12×12×12 k-mesh for the density of states): 53 s on 16 vCPUs (AMD EPYC)."]}}